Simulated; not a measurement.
{"formula": "Zr2Ni4InAl", "space_group": "P-3m1", "property": "Bader charges", "method": {"name": "r²SCAN, with Bader's analysis of the density", "program": "our DFT code", "known_error": "In our tests on over 100 crystals, our DFT code's and VASP's mean charges of an element differed by 0.01 e in the median, and by about 0.3 e at most, in perchlorates, where our DFT code's match a calculation with all the electrons."}, "notes": ["Sites are numbered by element in the order of the structure's list, and are given only where an element's atoms differ by 0.05 e or more.", "A Bader charge is not an oxidation state: in a salt it's usually smaller, and in an alloy it also counts how the atoms share the space.", "Our own script averages the atoms' charges, and gives any maximum of the density on a bond between two like atoms of a non-metal or metalloid to those atoms.", "Electrons between the atoms, as in an electride, count as an atom's unless the density has a maximum there."], "structure": {"cell": {"a": 4.183, "c": 8.033}, "sites": [["Zr", "2d", "1/3", "2/3", 0.2554], ["Ni", "2d", "1/3", "2/3", 0.582], ["Ni", "2d", "1/3", "2/3", 0.9048], ["In", "1a", 0, 0, 0], ["Al", "1b", 0, 0, 0.5]], "relaxed_in": "r²SCAN", "starting_structure": "a calculated one from the Open Quantum Materials Database"}, "values": {"mean_charges_e": {"Zr": 1.61, "Ni": -1.17, "In": 0.06, "Al": 1.41}, "charges_of_unlike_sites_e": {"Ni1": -1.51, "Ni2": -0.84}, "mean_basin_volumes_Å3": {"Zr": 13.9, "Ni": 16.7, "In": 17.8, "Al": 9.2}}, "ground_state": {"method": "r²SCAN", "program": "our DFT code", "energy_above_hull_meV_per_atom": 30, "magnetic_order": "none"}, "run_times": {"this_property": ["Our DFT code, r²SCAN single point with Bader charges (8 atoms, 882 k-points): 96 s on 4 vCPUs (Intel Xeon)."]}}